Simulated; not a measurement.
{"formula": "Ba2GaTiTe5", "space_group": "Cmc2_1", "property": "refractive index and optical absorption", "method": {"name": "r²SCAN+rVV10 by independent particles, moved to HSE06's gap, without excitons, local fields, phonons or spin–orbit coupling", "program": "dft", "known_error": "We have no test on magnets, and in our tests on 54 other crystals with direct gaps over 1.2 eV, it missed the refractive index measured below the gap by 3% on average."}, "notes": ["In a magnet one shift for all transitions is crude, and those within an ion's own shell, which colour many such crystals, are missing. If p, d or f levels of Te form a band edge, spin–orbit coupling mixes them, which can brighten a weak or forbidden transition, though not one that parity forbids.", "HSE06 can hold up moments and open a false gap in a compound that is really a metal, as many with one d electron or a mixed valence are.", "The onsets share the error of HSE06's gap. In our tests on 44 magnetic insulators of 3d metals, HSE06 missed the measured gap, mostly an edge of absorption, by 0.7 eV on average, and was usually too wide.", "The remaining notes are on the crystal's structure and ground state.", "Without a U, the gap in r²SCAN+rVV10 of a compound with moments on an open d shell can be several times too narrow.", "r²SCAN+rVV10 can choose the wrong magnetic order, or give one to a crystal that really has none."], "caution": "The crystal's structure or ground state is in some doubt; see the notes after the results.", "values": {"refractive_index_at_long_wavelengths": 2.93, "electronic_permittivity": 8.57, "refractive_index_at_589_nm": 3.26, "refractive_index_at_589_nm_by_polarisation": {"along a": 3.13, "along b": 3.39, "along c": 3.29}, "birefringence_at_long_wavelengths": 0.164, "birefringence_at_589_nm": 0.264, "abbe_number": null, "onset_of_direct_absorption_at_1_per_μm_eV": 1.19, "onset_above_band_gap_eV": 0.06, "onset_of_direct_absorption_at_10_per_μm_eV": 1.91, "direct_absorption_at_589_nm_per_μm": 13, "efficiency_of_an_ideal_solar_cell_0.5_μm_thick_by_direct_absorption_percent": 30.7}, "structure": {"cell": {"a": 4.405, "b": 19.767, "c": 13.873}, "sites": [["Ba", "4a", 0, 0.1243, 0], ["Ba", "4a", 0, 0.1328, 0.3787], ["Ga", "4a", 0, 0.4383, 0.2619], ["Ti", "4a", 0, 0.2089, 0.6699], ["Te", "4a", 0, 0.0535, 0.6516], ["Te", "4a", 0, 0.2964, 0.0412], ["Te", "4a", 0, 0.308, 0.3125], ["Te", "4a", 0, 0.3467, 0.6871], ["Te", "4a", 0, 0.5018, 0.4234]], "relaxed_in": "r²SCAN+rVV10", "starting_structure": "a calculated one from the Alexandria database"}, "ground_state": {"method": "r²SCAN+rVV10", "program": "dft", "energy_above_hull_meV_per_atom": 36, "magnetic_order": "antiferromagnetic", "kind_of_order_is_decided_in_this_method": false}, "notes_on_the_results": {"notes": ["Every transition is moved up by 0.48 eV, which makes the least direct gap 1.13 eV, as in HSE06. That is also its band gap.", "The transition across r²SCAN+rVV10's least direct gap is weak: its Kane energy 2|p|²/m is 0.32 eV, as a mean over polarisations (0.00 along a, 0.33 along b and 0.64 along c). That is summed over the 2 transitions within about 0.03 eV of the lowest. The first transition at that point whose mean Kane energy is 1 eV or more lies 1.67 eV higher.", "The polarisations' onsets lie close together: their spread, from where one reaches 1 per μm to where all do, is 0.03 eV.", "Up to 8 eV, the mean ε₂, smoothed by 0.1 eV, has peaks of 8.3 at 4.0 eV and 11 at 5.5 eV.", "Light of 589 nm lies above the direct gap, so the index there is the real part of a complex one, which we haven't tested and which can change fast with the wavelength. The mean index doesn't rise from 656 nm to 486, where it is 3.43 and 3.20, so it has no Abbe number.", "Sunlight (AM1.5G) offers 43.4 mA/cm² above the band gap of 1.13 eV, of which a film 500 nm thick on a mirror, with no reflection at its front, absorbs 39.9. With only the radiative loss of a perfect absorber with that gap, a film's efficiency would be 30.7%.", "The remaining notes are on the crystal's structure and ground state.", "The magnetic order is undecided, since the lowest states are too close to rank with confidence."]}, "run_times": {"this_property": ["HSE06 single point with band energies (36 atoms, 4 k-points, bands at 9 k-points, spin-polarised): 2.7 min on 32 vCPUs (AMD EPYC).", "r²SCAN+rVV10 single point with independent-particle optics (36 atoms, 40 k-points, 516 bands, k·p interpolation between the k-points, spin-polarised): 8.5 min on 16 vCPUs (AMD EPYC).", "r²SCAN+rVV10 single point with independent-particle optics (36 atoms, 40 k-points, 1 k-point for the optics, 119 empty bands, spin-polarised): 6.4 min on 16 vCPUs (AMD EPYC).", "Together these used 5.4 vCPU-hours."]}}